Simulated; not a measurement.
{"material": "amorphous Zr₀.₆Sn₀.₄O₂ on 3C-SiC", "family": "amorphous insulators on silicon, germanium and other cubic channels", "design": {"channel": "3C-SiC", "host": "Zr", "guest": "Sn", "share": 0.4, "nitrogen": 0}, "what": "one periodic stack of amorphous Zr₀.₆Sn₀.₄O₂ and 3C-SiC(001), with two interfaces", "formula": "Sn11Zr16C60O74Si70", "method": "A stack is periodic, with two abrupt interfaces on 3C-SiC(001), and has no native oxide, interlayer, hydrogen or fixed charge. Both of the channel's faces end in Si. The insulator has just enough extra anions to take the electrons of the faces' cut bonds. The insulator was melted and quenched between the faces by the learned potential PET-MAD, with every mass set to 25 u, under restraints that keep the channel whole, its back bonds free of anions, the anions apart and the film unpolarised. Then r²SCAN relaxed it for up to about eight steps at one k-point, with the channel's inner planes held, and lined up the two sides by the potentials at their atoms. The insulator's edges are medians over 6 cells of the glass alone, which PET-MAD quenched and r²SCAN relaxed. They are from PBE0 with 1/ε∞ of exact exchange, in one snapshot of PET-MAD's zero-point and 300 K vibrations. The channel's edges are HSE06's at r²SCAN's lattice, with the valence edge raised as spin–orbit coupling raises r²SCAN's. The code is our DFT code, but for the channel's lattice and spin–orbit shift and the glass's ε∞, which are VASP's.", "check_against_measurements": {"summary": "This method failed its check, against internal photoemission from one group on 12 channels and photoemission from seven groups on silicon. Between channels, a change in the insulator's conduction edge over the channel's valence edge was 0.68 eV off (root mean square), where 0.5 was allowed and predicting no change gives 0.70. A change of insulator was 0.69 eV off for electrons, against 0.64, and 0.87 for holes, against 0.92. Without silica, both were about twice as far off as predicting no change. Against internal photoemission, the conduction edges of insulators other than silica lay 0.5 eV too low on silicon, on average, and 0.5 eV too high on germanium. Barriers for holes were 0.7 eV too high on average, and Al₂O₃'s and HfO₂'s on silicon 0.9 to 2.3 eV too high. Nine of the alloy channels weren't compared, SiGe among them. The channel's gap, which the barrier for electrons subtracts, is unchecked, as are the density, the permittivity and the bonds.", "properties": {}}, "caveats": ["The potential feels no long-range field, and it sets where the ions near the interface end up, and so the interface's dipole. Melting eight pairs again in r²SCAN moved their mean barriers by up to 0.7 eV, and the standard errors leave that out.", "A stack has a gap if r²SCAN gives it over 0.3 eV at its one k-point. The others are averaged in, and the mean is unsound if they are the majority.", "By our own rule, a cell is partly crystallised if its cations' strongest Bragg peak is over half a perfect crystal's. Glassy ones have 0.15 to 0.4 of it, and some lie between.", "The hybrid's gaps of these glasses can miss those of real films by about 2 eV either way. Silica's is 9.9 eV against a measured 8.9 (Afanas'ev and Stesmans, 2000)."], "this_stack": {"electron_barrier_ev": 0.004, "hole_barrier_ev": 2.407, "r2scan_gap_at_one_k_point_ev": 1.569}, "mean_of_all_stacks": {"electron_barrier_ev": 0.637, "hole_barrier_ev": 1.774, "percent_with_a_gap": 80.0}, "partly_crystallised": false, "strongest_bragg_peak_of_the_cations": 0.415, "mean_atom_of_the_channel_faces": {"bonds_to_insulator_anions": 2.05, "bonds_to_insulator_cations": 0.0, "bonds_along_the_face": 0.0, "share_with_under_four_bonds": 0.0}, "largest_force_left_ev_angstrom": 0.091, "quench_ps": 13.8, "structure_from_learned_potential": {"lattice_angstrom": [[8.708, 4.354, 0.0], [-4.354, 8.708, 0.0], [0.0, 0.0, 30.759]], "sites_fractional": [["Si", 0.0232, 0.0004, 0.4282], ["Si", 0.3127, 0.1011, 0.4188], ["Si", 0.2307, 0.397, 0.4306], ["Si", 0.5075, 0.5035, 0.4197], ["Si", 0.3953, 0.8006, 0.4174], ["Si", 0.6692, 0.8991, 0.4247], ["Si", 0.5898, 0.1974, 0.4208], ["Si", 0.867, 0.3092, 0.4312], ["Si", 0.784, 0.5999, 0.4183], ["Si", 0.0923, 0.6861, 0.4327], ["C", 0.2541, 0.2538, 0.3891], ["C", 0.3518, 0.9515, 0.3844], ["C", 0.4476, 0.6494, 0.3858], ["C", 0.5481, 0.3494, 0.3864], ["C", 0.644, 0.0485, 0.3874], ["C", 0.7406, 0.7571, 0.3884], ["C", 0.8424, 0.4462, 0.3879], ["C", 0.9489, 0.1537, 0.3966], ["C", 0.0494, 0.8457, 0.3922], ["C", 0.1503, 0.5419, 0.3949], ["Si", 0.0983, 0.2032, 0.3561], ["Si", 0.1957, 0.8979, 0.3536], ["Si", 0.2945, 0.5969, 0.3543], ["Si", 0.3992, 0.3011, 0.3523], ["Si", 0.5004, 0.0002, 0.3511], ["Si", 0.5974, 0.7014, 0.3519], ["Si", 0.6984, 0.3976, 0.3522], ["Si", 0.801, 0.0991, 0.3558], ["Si", 0.899, 0.8019, 0.3553], ["Si", 0.9998, 0.4967, 0.356], ["C", 0.15, 0.05, 0.3185], ["C", 0.45, 0.15, 0.3185], ["C", 0.35, 0.45, 0.3185], ["C", 0.65, 0.55, 0.3185], ["C", 0.55, 0.85, 0.3185], ["C", 0.85, 0.95, 0.3185], ["C", 0.75, 0.25, 0.3185], ["C", 0.05, 0.35, 0.3185], ["C", 0.95, 0.65, 0.3185], ["C", 0.25, 0.75, 0.3185], ["Si", 0.0, 0.0, 0.2831], ["Si", 0.3, 0.1, 0.2831], ["Si", 0.2, 0.4, 0.2831], ["Si", 0.5, 0.5, 0.2831], ["Si", 0.4, 0.8, 0.2831], ["Si", 0.7, 0.9, 0.2831], ["Si", 0.6, 0.2, 0.2831], ["Si", 0.9, 0.3, 0.2831], ["Si", 0.8, 0.6, 0.2831], ["Si", 0.1, 0.7, 0.2831], ["C", 0.25, 0.25, 0.2477], ["C", 0.35, 0.95, 0.2477], ["C", 0.45, 0.65, 0.2477], ["C", 0.55, 0.35, 0.2477], ["C", 0.65, 0.05, 0.2477], ["C", 0.75, 0.75, 0.2477], ["C", 0.85, 0.45, 0.2477], ["C", 0.95, 0.15, 0.2477], ["C", 0.05, 0.85, 0.2477], ["C", 0.15, 0.55, 0.2477], ["Si", 0.1, 0.2, 0.2123], ["Si", 0.2, 0.9, 0.2123], ["Si", 0.3, 0.6, 0.2123], ["Si", 0.4, 0.3, 0.2123], ["Si", 0.5, 1.0, 0.2123], ["Si", 0.6, 0.7, 0.2123], ["Si", 0.7, 0.4, 0.2123], ["Si", 0.8, 0.1, 0.2123], ["Si", 0.9, 0.8, 0.2123], ["Si", 1.0, 0.5, 0.2123], ["C", 0.15, 0.05, 0.1769], ["C", 0.45, 0.15, 0.1769], ["C", 0.35, 0.45, 0.1769], ["C", 0.65, 0.55, 0.1769], ["C", 0.55, 0.85, 0.1769], ["C", 0.85, 0.95, 0.1769], ["C", 0.75, 0.25, 0.1769], ["C", 0.05, 0.35, 0.1769], ["C", 0.95, 0.65, 0.1769], ["C", 0.25, 0.75, 0.1769], ["Si", 0.0, 0.0, 0.1416], ["Si", 0.3, 0.1, 0.1416], ["Si", 0.2, 0.4, 0.1416], ["Si", 0.5, 0.5, 0.1416], ["Si", 0.4, 0.8, 0.1416], ["Si", 0.7, 0.9, 0.1416], ["Si", 0.6, 0.2, 0.1416], ["Si", 0.9, 0.3, 0.1416], ["Si", 0.8, 0.6, 0.1416], ["Si", 0.1, 0.7, 0.1416], ["C", 0.25, 0.25, 0.1062], ["C", 0.35, 0.95, 0.1062], ["C", 0.45, 0.65, 0.1062], ["C", 0.55, 0.35, 0.1062], ["C", 0.65, 0.05, 0.1062], ["C", 0.75, 0.75, 0.1062], ["C", 0.85, 0.45, 0.1062], ["C", 0.95, 0.15, 0.1062], ["C", 0.05, 0.85, 0.1062], ["C", 0.15, 0.55, 0.1062], ["Si", 0.0956, 0.1984, 0.0685], ["Si", 0.197, 0.9015, 0.0702], ["Si", 0.3001, 0.6007, 0.0716], ["Si", 0.4031, 0.3028, 0.0691], ["Si", 0.5008, 0.0038, 0.0707], ["Si", 0.5972, 0.7006, 0.0717], ["Si", 0.697, 0.3993, 0.0689], ["Si", 0.8046, 0.0997, 0.069], ["Si", 0.9024, 0.7984, 0.0718], ["Si", 1.0, 0.498, 0.0713], ["C", 0.1433, 0.0475, 0.0314], ["C", 0.4557, 0.1541, 0.0319], ["C", 0.3493, 0.4547, 0.035], ["C", 0.6411, 0.5534, 0.0346], ["C", 0.5483, 0.8515, 0.0377], ["C", 0.8556, 0.9432, 0.0353], ["C", 0.7547, 0.2505, 0.0315], ["C", 0.0476, 0.3519, 0.0339], ["C", 0.9505, 0.648, 0.0372], ["C", 0.25, 0.7502, 0.037], ["Si", 0.9993, 0.9633, 0.9928], ["Si", 0.2983, 0.1037, 0.9997], ["Si", 0.2016, 0.397, 0.0004], ["Si", 0.4832, 0.5302, 0.9973], ["Si", 0.395, 0.8157, 0.0027], ["Si", 0.7029, 0.8867, 0.0041], ["Si", 0.6182, 0.1754, 0.9948], ["Si", 0.8962, 0.3321, 0.995], ["Si", 0.7946, 0.6111, 0.0035], ["Si", 0.1058, 0.6835, 0.0026], ["O", 0.9213, 0.3861, 0.4746], ["O", 0.8396, 0.7081, 0.6062], ["O", 0.4551, 0.376, 0.766], ["Zr", 0.535, 0.3551, 0.8974], ["Zr", 0.1043, 0.7418, 0.601], ["Zr", 0.0949, 0.4081, 0.6249], ["O", 0.7249, 0.3162, 0.8699], ["O", 0.5828, 0.8016, 0.6381], ["O", 0.9435, 0.6822, 0.7491], ["O", 0.0723, 0.5442, 0.5738], ["O", 0.0672, 0.6212, 0.6589], ["O", 0.7996, 0.4363, 0.563], ["O", 0.713, 0.4836, 0.7926], ["O", 0.6569, 0.0198, 0.9768], ["O", 0.7204, 0.2467, 0.4491], ["O", 0.2511, 0.2512, 0.975], ["Zr", 0.9321, 0.5536, 0.5164], ["Sn", 0.2664, 0.6303, 0.6876], ["O", 0.8376, 0.4794, 0.9752], ["O", 0.3489, 0.9572, 0.9754], ["O", 0.456, 0.8925, 0.7189], ["Zr", 0.7897, 0.2897, 0.8074], ["O", 0.1533, 0.5425, 0.9756], ["Sn", 0.8183, 0.232, 0.5885], ["O", 0.1332, 0.8847, 0.8006], ["Sn", 0.7549, 0.5306, 0.6219], ["O", 0.1787, 0.3298, 0.4761], ["O", 0.2384, 0.0538, 0.5297], ["Sn", 0.8114, 0.8903, 0.5211], ["O", 0.7769, 0.8608, 0.6889], ["Zr", 0.2602, 0.3146, 0.7193], ["O", 0.7399, 0.9665, 0.4661], ["O", 0.028, 0.2604, 0.5757], ["O", 0.9137, 0.1405, 0.8473], ["Zr", 0.1897, 0.241, 0.5356], ["O", 0.6488, 0.1431, 0.799], ["O", 0.6469, 0.5504, 0.4456], ["O", 0.442, 0.6809, 0.9753], ["O", 0.888, 0.3769, 0.6409], ["Zr", 0.985, 0.0239, 0.7962], ["O", 0.2975, 0.7514, 0.6355], ["O", 0.9851, 0.9434, 0.4769], ["Sn", 0.5997, 0.7541, 0.7014], ["O", 0.2857, 0.1409, 0.7624], ["O", 0.9545, 0.2234, 0.7688], ["Zr", 0.3226, 0.9152, 0.7637], ["Sn", 0.4455, 0.1961, 0.804], ["O", 0.0142, 0.8222, 0.5468], ["O", 0.2672, 0.4396, 0.6614], ["Zr", 0.5885, 0.411, 0.7068], ["O", 0.8157, 0.1115, 0.6465], ["O", 0.5263, 0.8411, 0.4468], ["O", 0.9371, 0.2659, 0.9498], ["O", 0.4399, 0.2621, 0.6864], ["Zr", 0.7736, 0.9058, 0.6201], ["O", 0.6824, 0.0046, 0.8874], ["O", 0.8515, 0.0346, 0.566], ["O", 0.2604, 0.7746, 0.4469], ["O", 0.6438, 0.2384, 0.946], ["O", 0.0641, 0.8168, 0.9743], ["O", 0.8316, 0.8912, 0.8041], ["O", 0.1073, 0.6542, 0.4869], ["O", 0.6188, 0.2013, 0.5802], ["Zr", 0.9757, 0.8132, 0.6976], ["Zr", 0.4403, 0.8729, 0.5957], ["O", 0.6519, 0.7181, 0.8435], ["O", 0.7396, 0.287, 0.7237], ["O", 0.9928, 0.6037, 0.8287], ["Sn", 0.8152, 0.6708, 0.8012], ["O", 0.7162, 0.5774, 0.6861], ["O", 0.1805, 0.0469, 0.4463], ["O", 0.922, 0.6438, 0.4431], ["Sn", 0.9054, 0.1873, 0.7014], ["Sn", 0.464, 0.2486, 0.6186], ["O", 0.2814, 0.793, 0.5568], ["O", 0.1946, 0.5018, 0.7426], ["O", 0.5823, 0.4173, 0.6372], ["O", 0.4581, 0.5951, 0.7088], ["O", 0.2986, 0.321, 0.5846], ["O", 0.3987, 0.0532, 0.6161], ["O", 0.377, 0.4612, 0.449], ["O", 0.0023, 0.8882, 0.6368], ["O", 0.9835, 0.0034, 0.727], ["Zr", 0.1741, 0.8684, 0.5069], ["O", 0.4167, 0.2207, 0.8658], ["O", 0.4456, 0.978, 0.813], ["Zr", 0.6411, 0.9279, 0.8335], ["O", 0.4844, 0.4376, 0.9549], ["O", 0.6338, 0.7231, 0.765], ["Sn", 0.5142, 0.5915, 0.8041], ["O", 0.9333, 0.0124, 0.9477], ["O", 0.1855, 0.7826, 0.7248], ["Sn", 0.131, 0.6604, 0.7843], ["O", 0.449, 0.1483, 0.4471], ["O", 0.0936, 0.2558, 0.6834], ["O", 0.7898, 0.69, 0.5134], ["O", 0.7484, 0.7495, 0.9763], ["O", 0.6315, 0.887, 0.5642], ["Zr", 0.8223, 0.144, 0.9105], ["O", 0.3392, 0.7043, 0.7932], ["O", 0.4694, 0.4946, 0.8563]]}, "structure_after_r2scan": {"lattice_angstrom": [[8.708, 4.354, 0.0], [-4.354, 8.708, 0.0], [0.0, 0.0, 30.759]], "sites_fractional": [["Si", 0.0274, 0.0002, 0.4289], ["Si", 0.316, 0.1019, 0.419], ["Si", 0.2342, 0.3984, 0.4311], ["Si", 0.5108, 0.5045, 0.4202], ["Si", 0.4006, 0.8021, 0.4175], ["Si", 0.6741, 0.8979, 0.4252], ["Si", 0.5919, 0.1979, 0.421], ["Si", 0.8693, 0.3054, 0.4309], ["Si", 0.7877, 0.599, 0.4193], ["Si", 0.0972, 0.6865, 0.4328], ["C", 0.2555, 0.2545, 0.3899], ["C", 0.3537, 0.952, 0.3848], ["C", 0.4505, 0.6499, 0.3863], ["C", 0.5501, 0.3502, 0.387], ["C", 0.6461, 0.0479, 0.3883], ["C", 0.7438, 0.7557, 0.3891], ["C", 0.8445, 0.4455, 0.3887], ["C", 0.9509, 0.1522, 0.3972], ["C", 0.0514, 0.8458, 0.3931], ["C", 0.1526, 0.542, 0.3954], ["Si", 0.0998, 0.2029, 0.3563], ["Si", 0.1974, 0.8985, 0.3538], ["Si", 0.2968, 0.5972, 0.3546], ["Si", 0.4006, 0.3018, 0.3526], ["Si", 0.5021, 0.0003, 0.3513], ["Si", 0.5996, 0.7017, 0.3521], ["Si", 0.6998, 0.3981, 0.3524], ["Si", 0.8018, 0.0989, 0.3559], ["Si", 0.9006, 0.8018, 0.3555], ["Si", 0.0008, 0.4968, 0.3561], ["C", 0.15, 0.05, 0.3185], ["C", 0.45, 0.15, 0.3185], ["C", 0.35, 0.45, 0.3185], ["C", 0.65, 0.55, 0.3185], ["C", 0.55, 0.85, 0.3185], ["C", 0.85, 0.95, 0.3185], ["C", 0.75, 0.25, 0.3185], ["C", 0.05, 0.35, 0.3185], ["C", 0.95, 0.65, 0.3185], ["C", 0.25, 0.75, 0.3185], ["Si", 0.0, 0.0, 0.2831], ["Si", 0.3, 0.1, 0.2831], ["Si", 0.2, 0.4, 0.2831], ["Si", 0.5, 0.5, 0.2831], ["Si", 0.4, 0.8, 0.2831], ["Si", 0.7, 0.9, 0.2831], ["Si", 0.6, 0.2, 0.2831], ["Si", 0.9, 0.3, 0.2831], ["Si", 0.8, 0.6, 0.2831], ["Si", 0.1, 0.7, 0.2831], ["C", 0.25, 0.25, 0.2477], ["C", 0.35, 0.95, 0.2477], ["C", 0.45, 0.65, 0.2477], ["C", 0.55, 0.35, 0.2477], ["C", 0.65, 0.05, 0.2477], ["C", 0.75, 0.75, 0.2477], ["C", 0.85, 0.45, 0.2477], ["C", 0.95, 0.15, 0.2477], ["C", 0.05, 0.85, 0.2477], ["C", 0.15, 0.55, 0.2477], ["Si", 0.1, 0.2, 0.2123], ["Si", 0.2, 0.9, 0.2123], ["Si", 0.3, 0.6, 0.2123], ["Si", 0.4, 0.3, 0.2123], ["Si", 0.5, 1.0, 0.2123], ["Si", 0.6, 0.7, 0.2123], ["Si", 0.7, 0.4, 0.2123], ["Si", 0.8, 0.1, 0.2123], ["Si", 0.9, 0.8, 0.2123], ["Si", 1.0, 0.5, 0.2123], ["C", 0.15, 0.05, 0.1769], ["C", 0.45, 0.15, 0.1769], ["C", 0.35, 0.45, 0.1769], ["C", 0.65, 0.55, 0.1769], ["C", 0.55, 0.85, 0.1769], ["C", 0.85, 0.95, 0.1769], ["C", 0.75, 0.25, 0.1769], ["C", 0.05, 0.35, 0.1769], ["C", 0.95, 0.65, 0.1769], ["C", 0.25, 0.75, 0.1769], ["Si", 0.0, 0.0, 0.1416], ["Si", 0.3, 0.1, 0.1416], ["Si", 0.2, 0.4, 0.1416], ["Si", 0.5, 0.5, 0.1416], ["Si", 0.4, 0.8, 0.1416], ["Si", 0.7, 0.9, 0.1416], ["Si", 0.6, 0.2, 0.1416], ["Si", 0.9, 0.3, 0.1416], ["Si", 0.8, 0.6, 0.1416], ["Si", 0.1, 0.7, 0.1416], ["C", 0.25, 0.25, 0.1062], ["C", 0.35, 0.95, 0.1062], ["C", 0.45, 0.65, 0.1062], ["C", 0.55, 0.35, 0.1062], ["C", 0.65, 0.05, 0.1062], ["C", 0.75, 0.75, 0.1062], ["C", 0.85, 0.45, 0.1062], ["C", 0.95, 0.15, 0.1062], ["C", 0.05, 0.85, 0.1062], ["C", 0.15, 0.55, 0.1062], ["Si", 0.0965, 0.1986, 0.0691], ["Si", 0.1975, 0.9009, 0.0705], ["Si", 0.3007, 0.6004, 0.0715], ["Si", 0.4038, 0.3023, 0.069], ["Si", 0.5016, 0.0034, 0.0705], ["Si", 0.597, 0.7001, 0.0719], ["Si", 0.6977, 0.3992, 0.0691], ["Si", 0.8045, 0.0994, 0.0692], ["Si", 0.9024, 0.7985, 0.0719], ["Si", 0.0001, 0.4987, 0.0716], ["C", 0.1444, 0.0476, 0.0322], ["C", 0.4579, 0.1545, 0.0316], ["C", 0.3509, 0.4542, 0.0348], ["C", 0.6419, 0.5532, 0.0351], ["C", 0.5482, 0.8502, 0.0379], ["C", 0.8553, 0.9436, 0.0355], ["C", 0.7569, 0.2502, 0.0314], ["C", 0.0489, 0.3525, 0.0349], ["C", 0.9505, 0.6481, 0.0376], ["C", 0.25, 0.7497, 0.0372], ["Si", 0.0021, 0.9646, 0.995], ["Si", 0.2994, 0.1032, 0.0006], ["Si", 0.2018, 0.3973, 0.0012], ["Si", 0.4862, 0.5288, 0.9979], ["Si", 0.3952, 0.8137, 0.0032], ["Si", 0.7023, 0.8863, 0.0046], ["Si", 0.6228, 0.175, 0.9944], ["Si", 0.8998, 0.3336, 0.9965], ["Si", 0.795, 0.6109, 0.0043], ["Si", 0.1054, 0.6841, 0.0034], ["O", 0.9273, 0.3767, 0.475], ["O", 0.8826, 0.7032, 0.6122], ["O", 0.4938, 0.3638, 0.7654], ["Zr", 0.5617, 0.3607, 0.8983], ["Zr", 0.1425, 0.7373, 0.5999], ["Zr", 0.1386, 0.4063, 0.6261], ["O", 0.7519, 0.3218, 0.8688], ["O", 0.6223, 0.8052, 0.64], ["O", 0.9881, 0.6827, 0.7494], ["O", 0.108, 0.5389, 0.5752], ["O", 0.1142, 0.6183, 0.6598], ["O", 0.8352, 0.428, 0.5669], ["O", 0.7506, 0.4904, 0.7919], ["O", 0.6537, 0.0178, 0.9772], ["O", 0.7227, 0.244, 0.4498], ["O", 0.2515, 0.2509, 0.9763], ["Zr", 0.9543, 0.5424, 0.5149], ["Sn", 0.3115, 0.629, 0.6877], ["O", 0.8365, 0.4784, 0.9762], ["O", 0.3483, 0.9559, 0.9765], ["O", 0.4988, 0.8934, 0.7197], ["Zr", 0.8271, 0.2924, 0.8072], ["O", 0.1527, 0.5428, 0.9766], ["Sn", 0.8591, 0.2255, 0.5905], ["O", 0.1755, 0.8828, 0.8009], ["Sn", 0.7982, 0.5243, 0.6251], ["O", 0.1852, 0.337, 0.4786], ["O", 0.266, 0.056, 0.529], ["Sn", 0.8371, 0.8844, 0.5211], ["O", 0.8201, 0.8603, 0.6904], ["Zr", 0.3035, 0.3142, 0.7212], ["O", 0.752, 0.9534, 0.4673], ["O", 0.0669, 0.2565, 0.5778], ["O", 0.9495, 0.1495, 0.8474], ["Zr", 0.2243, 0.2437, 0.5358], ["O", 0.6887, 0.143, 0.7995], ["O", 0.6497, 0.5516, 0.4469], ["O", 0.4416, 0.6784, 0.9758], ["O", 0.9332, 0.3738, 0.6447], ["Zr", 0.0321, 0.0297, 0.7979], ["O", 0.3411, 0.7445, 0.6346], ["O", 0.999, 0.942, 0.4791], ["Sn", 0.6428, 0.7548, 0.7028], ["O", 0.3206, 0.1377, 0.7646], ["O", 0.9963, 0.2267, 0.7698], ["Zr", 0.3634, 0.9156, 0.7637], ["Sn", 0.485, 0.1917, 0.8045], ["O", 0.0431, 0.8251, 0.5493], ["O", 0.3123, 0.4369, 0.6632], ["Zr", 0.628, 0.4072, 0.7087], ["O", 0.8627, 0.1083, 0.6485], ["O", 0.5296, 0.8439, 0.4476], ["O", 0.9521, 0.2756, 0.9506], ["O", 0.4812, 0.2553, 0.6874], ["Zr", 0.8139, 0.9016, 0.621], ["O", 0.7145, 0.0097, 0.8866], ["O", 0.8835, 0.0307, 0.5668], ["O", 0.2655, 0.7753, 0.4473], ["O", 0.6615, 0.2363, 0.9452], ["O", 0.0629, 0.8179, 0.9754], ["O", 0.8808, 0.8955, 0.8063], ["O", 0.1166, 0.655, 0.4877], ["O", 0.6592, 0.1923, 0.5853], ["Zr", 0.0201, 0.8158, 0.6978], ["Zr", 0.4766, 0.8691, 0.5954], ["O", 0.7031, 0.7189, 0.8456], ["O", 0.7815, 0.2857, 0.7262], ["O", 0.0372, 0.6043, 0.8286], ["Sn", 0.862, 0.675, 0.8014], ["O", 0.7555, 0.5741, 0.6888], ["O", 0.1849, 0.0489, 0.4475], ["O", 0.9257, 0.6412, 0.4457], ["Sn", 0.9495, 0.19, 0.7025], ["Sn", 0.5005, 0.2447, 0.6201], ["O", 0.3105, 0.7977, 0.5563], ["O", 0.2382, 0.5021, 0.7445], ["O", 0.6223, 0.4143, 0.6398], ["O", 0.5011, 0.5963, 0.7117], ["O", 0.3352, 0.3185, 0.5866], ["O", 0.4345, 0.0488, 0.6165], ["O", 0.3807, 0.4624, 0.4499], ["O", 0.0472, 0.8858, 0.6377], ["O", 0.0263, 0.0048, 0.7288], ["Zr", 0.1948, 0.8725, 0.5066], ["O", 0.4476, 0.2266, 0.865], ["O", 0.4875, 0.9767, 0.8134], ["Zr", 0.6848, 0.9295, 0.8333], ["O", 0.4972, 0.4357, 0.955], ["O", 0.6787, 0.7371, 0.7671], ["Sn", 0.5623, 0.6043, 0.8066], ["O", 0.9421, 0.0217, 0.9498], ["O", 0.2301, 0.7807, 0.7252], ["Sn", 0.1756, 0.6621, 0.7845], ["O", 0.4514, 0.1498, 0.4478], ["O", 0.1386, 0.2532, 0.6852], ["O", 0.8164, 0.6811, 0.5207], ["O", 0.7488, 0.7489, 0.9771], ["O", 0.6701, 0.8806, 0.566], ["Zr", 0.8497, 0.1553, 0.9101], ["O", 0.3837, 0.7077, 0.7944], ["O", 0.5043, 0.5039, 0.8564]]}, "definitions": "The barrier for holes is the channel's valence edge less the insulator's, and that for electrons is the insulator's conduction edge less the channel's. By our own rule, the glass's valence edge passes over one filled level for every 20 anions, which in oxides usually puts it 0.2 to 0.7 eV under the highest, and with nitrogen can put it further. Its conduction edge passes over up to as many empty levels that are spread over fewer than ten atoms.", "run_times": ["r²SCAN and HSE06 on the channel's crystal in our DFT code (8 atoms): 9 s on 16 vCPUs (AMD EPYC).", "melt, quench and vibrations of the glass with PET-MAD, 6 runs (105 atoms): 2,635 to 2,782 s each on 4 vCPUs (AMD EPYC).", "r²SCAN relaxation of the glass in our DFT code, 6 runs (105 atoms): 156 to 496 s each on 16 vCPUs (AMD EPYC, Intel Xeon).", "levels of the glass in our DFT code, once with HSE06 and twice with dielectric-dependent PBE0, 6 runs (105 atoms): 268 to 823 s each on 16 vCPUs (AMD EPYC, Intel Xeon).", "melt and quench of the insulator on the channel with PET-MAD, 10 runs (231 atoms): 689 to 1,535 s each on 16 vCPUs (AMD EPYC, Intel Xeon).", "r²SCAN relaxation of the stack in our DFT code, 10 runs (231 atoms): 81 to 292 s each on 16 vCPUs (AMD EPYC, Intel Xeon)."]}